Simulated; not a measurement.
{"formula": "La2YRu", "space_group": "Pnma", "property": "Bader charges", "method": {"name": "r²SCAN, with Bader's analysis of the density", "program": "our DFT code", "known_error": "In our tests on over 100 crystals, our DFT code's and VASP's mean charges of an element differed by 0.01 e in the median, and by about 0.3 e at most, in perchlorates, where our DFT code's match a calculation with all the electrons."}, "notes": ["A Bader charge is not an oxidation state: in a salt it's usually smaller, and in an alloy it also counts how the atoms share the space.", "Our own script averages the atoms' charges, and gives any maximum of the density on a bond between two like atoms of a non-metal or metalloid to those atoms.", "Electrons between the atoms, as in an electride, count as an atom's unless the density has a maximum there."], "structure": {"cell": {"a": 7.331, "b": 10.037, "c": 6.415}, "sites": [["La", "8d", 0.172, 0.0705, 0.1715], ["Y", "4c", 0.0515, 0.25, 0.6522], ["Ru", "4c", 0.396, 0.25, 0.441]], "relaxed_in": "r²SCAN", "starting_structure": "a calculated one from the Alexandria database"}, "values": {"mean_charges_e": {"La": 0.66, "Y": 0.98, "Ru": -2.29}, "mean_basin_volumes_Å3": {"La": 29.8, "Y": 24.6, "Ru": 33.8}}, "ground_state": {"method": "r²SCAN", "program": "our DFT code", "energy_above_hull_meV_per_atom": 50, "magnetic_order": "none"}, "run_times": {"this_property": ["Our DFT code, r²SCAN single point with Bader charges (16 atoms, 200 k-points): 44 s on 16 vCPUs (Intel Xeon)."]}}